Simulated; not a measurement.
{"formula": "CdGeN2", "space_group": "I-42d", "property": "electronic permittivity and Born charges", "method": {"name": "HSE06 perturbation theory, with the ions held, on the structure from r²SCAN", "program": "dft", "known_error": "In our tests of HSE06 on 19 crystals without moments, the electronic permittivity was typically 2% from the measured one, and at worst 35% too low."}, "notes": ["Those differ slightly, which adds to the error of any difference between the runs, and can by itself fail a check.", "The indices and the reflectance, at normal incidence, hold well below the gap and above the vibrations, and the polarisability is by Clausius and Mossotti's relation. A single permittivity is a mean over directions, and the single index and the reflectance follow from the mean electronic permittivity. The principal indices are listed lowest first, and the birefringence is their spread.", "Tensors have x along a and y in the plane of a and b, and a Born tensor is that of the atom at its site's listed position, with a row for each direction of the field.", "The structure's stability wasn't tested in HSE06.", "The remaining notes are on the crystal's structure and ground state.", "The gap in r²SCAN is typically 20 to 30% too narrow, by our tests."], "caution": "Some of these results are doubtful; see the notes after them.", "values": {"electronic_permittivity": 5.76, "refractive_index": 2.4, "principal_refractive_indices": [2.38, 2.41, 2.41], "birefringence": 0.03, "reflectance_below_the_gap": 0.169, "electronic_polarisability_Å3_per_formula_unit": 7.64, "electronic_permittivity_tensor": [[5.81, 0, 0], [0, 5.81, 0], [0, 0, 5.66]], "born_charges_e": [{"site": "Cd", "mean": 2.25, "tensor": [[2.36, -0.02, 0], [0.02, 2.36, 0], [0, 0, 2.03]]}, {"site": "Ge", "mean": 3.28, "tensor": [[3.23, -0.04, 0], [0.04, 3.23, 0], [0, 0, 3.38]]}, {"site": "N", "mean": -2.76, "tensor": [[-2.59, 0, 0], [0, -2.99, 0.6], [0, 0.5, -2.71]]}]}, "structure": {"cell": {"a": 4.92, "c": 8.624}, "sites": [["Cd", "4a", 0, 0, 0], ["Ge", "4b", 0, 0, 0.5], ["N", "8d", 0.3186, 0.25, 0.125]], "relaxed_in": "r²SCAN", "starting_structure": "a calculated one from the Materials Project"}, "ground_state": {"method": "r²SCAN", "program": "dft", "energy_above_hull_meV_per_atom": 10, "magnetic_order": "none"}, "notes_on_the_results": {"notes": ["The field's k-mesh was a little too coarse. So HSE06's response is corrected by two thirds of the change that r²SCAN shows from that mesh to a converged one, since HSE06's electronic permittivity changed by about that share in our tests. Uncorrected, the mean electronic permittivity is 5.63.", "Where the gap without exact exchange is narrow or closed, as it is here, HSE06's electronic permittivity can be far off.", "The remaining notes are on the crystal's structure and ground state.", "The crystal lies 10 meV per atom above another structure of this formula, one from the Materials Project in space group Pna2_1."]}, "run_times": {"this_property": ["HSE06 single point (8 atoms, 75 k-points): 11 s on 16 vCPUs (AMD EPYC).", "HSE06 DFPT permittivity and Born charges with their ground state (8 atoms, 75 k-points): 5.2 min on 16 vCPUs (AMD EPYC).", "r²SCAN DFPT permittivity and Born charges with their ground state (8 atoms, 75 k-points): 64 s on 4 vCPUs (AMD EPYC).", "r²SCAN DFPT permittivity and Born charges with their ground state (8 atoms, 200 k-points, 600-point k-mesh for the density and further k-points of its own for the field's response): 39 s on 16 vCPUs (AMD EPYC).", "Together these used 1.7 vCPU-hours."]}}